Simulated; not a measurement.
{"formula": "TlI", "space_group": "Pm-3m", "property": "relaxed structure and ground state", "method": {"name": "PBE0", "program": "dft", "in_general": "The crystal is relaxed with density functional theory in a plane-wave PAW code, using PBE0, a hybrid functional with a quarter of exact exchange, with spin. DFT starts from a learned potential's guess (PET-MAD or PET-OMat) where that lies near the starting structure, and from the starting structure too where the guess goes far. A few collinear magnetic orders are tried wherever a moment survives, and the relaxation keeps the starting symmetry unless such an order lowers it. All this is at 0 K, for perfectly ordered crystals, without zero-point energy, spin–orbit coupling, a Hubbard U or long-range dispersion forces. Here r²SCAN relaxes each crystal first and searches its magnetic orders. PBE0 then relaxes it again on a coarser k-mesh, and its energy is corrected to the usual mesh by the change that r²SCAN shows between the two. In HSE06, where we tested it, that leaves an error of about 2 meV per atom in an insulator, and up to 20 in a metal. Where both functionals give a crystal no moments and a gap of over 0.15 eV, and r²SCAN shows that the coarser mesh displaces its structure, that is corrected in the same way.", "caveats": ["Spin–orbit coupling, which is left out, may narrow this gap. In our tests on 202 insulators with thallium, pooled over methods from PBE and r²SCAN to hybrids and G₀W₀, it took 0.15 eV off the gap in the median, and up to 1.0."]}, "structure": {"cell": {"a": 4.257}, "sites": [["Tl", "1a", 0, 0, 0], ["I", "1b", 0.5, 0.5, 0.5]], "relaxed_in": "PBE0", "starting_structure": "a calculated one from the Materials Project", "before_relaxation": {"space_group": "Pm-3m", "cell": {"a": 4.238}, "sites": [["Tl", "1a", 0, 0, 0], ["I", "1b", 0.5, 0.5, 0.5]]}}, "values": {"volume_Å3_per_atom": 38.57, "density_g_per_cm3": 7.13, "formation_energy_eV_per_atom": -0.723, "band_gap_eV": 3.04, "least_direct_gap_eV": 3.26, "magnetic_order": "none"}, "notes_on_the_results": {"notes": ["Relaxed TlI: space group Pm-3m, 2 atoms in the primitive cell, 38.57 Å³ per atom, 7.13 g/cm³", "Neighbours: Tl has 8 I at 3.69 Å [TlI₈ cube]. I has 8 Tl at 3.69 Å.", "Formation energy: −0.723 eV per atom, from hcp Tl (space group P6_3/mmc) and solid I₂ (space group Cmce).", "Magnetism: no moments.", "r²SCAN had relaxed the crystal to 38.24 Å³ per atom.", "Band gap (PBE0): 3.04 eV, indirect, from a point near k = (0.17, 0.17, 0.17) to R. The least direct gap is 3.26 eV, at X. Spin–orbit coupling, which is left out, may narrow this gap. In our tests on 202 insulators with thallium, pooled over methods from PBE and r²SCAN to hybrids and G₀W₀, it took 0.15 eV off the gap in the median, and up to 1.0. On this structure r²SCAN's gap is 2.10 eV, and its least direct gap is 2.50 eV. Here k is in the reciprocal axes of the conventional cell."]}, "run_times": {"this_calculation": ["r²SCAN single point, 3 runs (2 atoms): from 2 s (54 k-points) to 6 s (108 k-points, spin-polarised) on 4 vCPUs (Intel Xeon), summing to 12 s.", "r²SCAN relaxation, 2 runs (2 atoms, 4 steps): 7 s (500 k-points) and 15 s (108 k-points) on 4 vCPUs (Intel Xeon).", "PBE0 relaxation (2 atoms, 54 k-points, 4 steps): 50 s on 16 vCPUs (Intel Xeon).", "r²SCAN single point with band energies, 3 runs (2 atoms, 108 k-points): from 2 s (bands at 18 k-points) to 4 s (bands at 50 k-points) on 4 vCPUs (Intel Xeon), summing to 9 s.", "PBE0 single point with band energies (2 atoms, 108 k-points, bands at 4 k-points): 13 s on 16 vCPUs (Intel Xeon).", "Together these used 20 vCPU-minutes."]}}